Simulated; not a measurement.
{"formula": "CaIr2Ga9", "space_group": "P6/mmm", "property": "optical response and colour of a metal", "method": {"name": "r²SCAN", "program": "dft", "known_error": "In our tests on 21 metals, its reflectance near 633 nm missed the measured one by 4 percentage points in the median, but by 19 to 28 in copper, TiN and AuAl₂, and in an earlier test by 38 in VN."}, "notes": ["The spectrum is that of independent particles, without local fields or spin–orbit coupling. The free electrons' damping isn't calculated, but taken as 0.1 eV. The transitions between bands are smeared by 0.1 eV, and their lifetimes, which would smooth peaks and dips, are left out.", "A reflectance is a flat surface's at normal incidence, and the colour is that of its mirror reflection in daylight. They and ε are means over polarisations. The film is free-standing and has that mean ε, and the sunlight is AM1.5G. The sphere is far smaller than the wavelength, and a value for a range is a mean over photon energy.", "The lowest plasmon is taken as the first energy at which ε₁ rises through zero with an ε₂ under 2, or under 5 if that zero is sharp. The strongest peak of energy loss can lie far higher. Over 8 eV ε₁ often grazes zero, so the plasmon can be many eV wide, and another zero could have counted. Its energy hasn't been tested against measurement."], "values": {"unscreened_plasma_energy_of_free_electrons_eV": 3.14, "least_unscreened_plasma_energy_over_polarisations_eV": 2.98, "polarisation_of_plasmon_and_onset": "along c", "lowest_plasmon_eV": 14.8, "interband_onset_eV": 0.31, "reflectance_percent": {"450 nm": 59, "550 nm": 60, "633 nm": 58, "650 nm": 57}, "permittivity_at_633_nm": {"ε1": 18, "ε2": 35}, "interband_ε2": {"0.5 eV": 14, "0.75 eV": 15, "1 eV": 18, "1.25 eV": 22, "1.5 eV": 24, "2 eV": 36, "3 eV": 22, "5 eV": 7.7}, "colour_CIELAB": {"L*": 82, "a*": -1, "b*": 0, "C*": 1}, "sunlight_absorbed_by_an_opaque_piece_percent": 45, "daylight_through_a_10_nm_film_percent": 12, "width_of_hyperbolic_range_eV": 0.0, "absorption_of_a_small_sphere_in_water_um2_per_um3": {"400 to 700 nm": 8.6, "700 to 1350 nm": 2.6}, "mean_interband_ε2_from_800_to_2500_nm": 19}, "structure": {"cell": {"a": 8.129, "c": 3.835}, "sites": [["Ca", "1a", 0, 0, 0], ["Ir", "2c", "1/3", "2/3", 0], ["Ga", "3f", 0.5, 0, 0], ["Ga", "6m", 0.1997, 0.3994, 0.5]], "relaxed_in": "r²SCAN", "starting_structure": "a calculated one from the Alexandria database"}, "ground_state": {"method": "r²SCAN", "program": "dft", "energy_above_hull_meV_per_atom": 53, "magnetic_order": "none"}, "notes_on_the_results": {"notes": ["The free electrons' plasma energy is 3.14 eV (3.0 across c and 3.4 along c). The plasmon is given for light polarised along c, where the crystal conducts best. That polarisation's ε₁ first rises through zero at 0.65 eV, but with an ε₂ of 9.9 that is too damped to count as a plasmon. The lowest zero that is sharp, or has little loss, is the plasmon at 14.80 eV.", "Up to 8 eV, the mean ε₂ of the transitions between bands has a local peak of 37 at 2.1 eV. For light polarised along c, the ε₂ of the transitions between bands first reaches 1 at 0.31 eV. A clear window, in which it stays under 1 just above the plasmon, is looked for only where the plasmon lies under 5 eV.", "At 633 nm, depending on the polarisation, it reflects 59% across c and 55% along c, a contrast of 5 points by the unrounded values.", "The absorption of a small sphere of it in water has no strong, clear peak between 0.5 and 5 eV, but rises to 68 μm² per μm³ by 5 eV. The sphere's plasmon needs ε₁ near −3.5 and a small ε₂.", "From 2.35 eV to 3.30 eV, ε₁ is negative for one polarisation and positive for another, and that is the widest of several such stretches. But to count as hyperbolic it has to be larger in size than ε₂ in both, and no such range is 0.05 eV wide. Within that stretch it comes nearest at 2.61 eV, where ε is −5.6 + 30i across c and 4.7 + 24i along c."]}, "run_times": {"this_property": ["r²SCAN single point with independent-particle optics (12 atoms, 297 k-points, 161 bands, k·p interpolation between the k-points): 2.0 min on 4 vCPUs (Intel Xeon)."]}}